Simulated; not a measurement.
{"material": "amorphous Hf₀.₈P₀.₂O₂.₁ on monolayer WSe₂", "family": "amorphous insulators on monolayer channels", "design": {"channel": "WSe2", "host": "Hf", "guest": "P", "share": 0.2, "nitrogen": 0}, "what": "one periodic stack of amorphous Hf₀.₈P₀.₂O₂.₁ and monolayer WSe₂, with two interfaces", "formula": "Hf32W12H8O88P8Se24", "method": "A stack is periodic, with one perfect trigonal prismatic sheet of 12 formula units between the two faces of a film of the insulator. The film was melted and quenched alone by the learned potential PET-MAD, with every mass set to 25 u, and four hydrogens on each face, which extra anions balance (two H₂O in an oxide). Restraints kept it within 21 Å, the anions apart, and each hydrogen on an anion near its face. That potential, with D3's dispersion, laid the sheet on the film and set the stack's height. Then r²SCAN+rVV10 relaxed its atoms for up to about eight steps at Γ, and r²SCAN at one other k-point lined up the sheet and the film's middle by the potentials at their atoms. The insulator's edges are medians over 6 cells of the glass alone, which PET-MAD quenched and r²SCAN relaxed. They are from PBE0 with 1/ε∞ of exact exchange, in one snapshot of PET-MAD's zero-point and 300 K vibrations. The sheet is cut from the 2H crystal, as r²SCAN+rVV10 relaxes that. Its edges are the free sheet's in HSE06, each moved as spin–orbit coupling moves r²SCAN's. The code is our DFT code, but for the crystal, the spin–orbit shifts and the glass's ε∞, which are VASP's.", "check_against_measurements": {"summary": "This method failed its check, against 20 barriers for holes by photoemission on MoS₂ and WS₂ of one or more layers. A change of insulator was 1.31 eV off (root mean square), where 0.5 was allowed and predicting no change gives 1.28. The values were 1.0 eV off, and the worst, one each of TiO₂ and ZnO, 2.5 eV. Three changes of channel on silica were 0.95 eV off, against 0.57. Six conduction edges by internal photoemission were from 0.4 eV too low to 1.4 eV too high. These figures are from before hydrogen was tethered to the anions in the melt. The channel's gap, which the barrier for electrons subtracts, is unchecked, as are the density, the permittivity and the bonds.", "properties": {}}, "caveats": ["The barriers rest on the dipoles of the film's faces, which the potential and the assumed amount of hydrogen set, and the standard errors leave that out. The potential feels no long-range field, and nothing keeps a film unpolarised. So a stack's barriers are for the film's middle, between faces whose own can differ by 2 eV. An insulator that is grown on a sheet may meet it quite differently, and its screening of the sheet's gap isn't included.", "A stack has a gap if r²SCAN gives it over 0.3 eV at its one k-point. The others are averaged in, and the mean is unsound if they are the majority.", "By our own rule, a cell is partly crystallised if its cations' strongest Bragg peak is over half a perfect crystal's. Glassy ones have 0.15 to 0.4 of it, and some lie between.", "The hybrid's gaps of these glasses can miss those of real films by about 2 eV either way. Silica's is 9.9 eV against a measured 8.9 (Afanas'ev and Stesmans, 2000).", "The quick quench leaves defects in some films, such as molecules of water, or silicon with under four anions."], "this_stack": {"electron_barrier_ev": 1.628, "hole_barrier_ev": 3.566, "r2scan_gap_at_one_k_point_ev": 2.272}, "mean_of_all_stacks": {"electron_barrier_ev": 1.611, "hole_barrier_ev": 3.583, "percent_with_a_gap": 100.0}, "partly_crystallised": false, "strongest_bragg_peak_of_the_cations": 0.319, "closest_pair_across_without_hydrogen": {"atoms": "Se–O", "angstrom": 2.91}, "hydrogens_on_no_anion": 0, "oxygens_with_two_or_more_hydrogens": 1, "quench_ps": 14.4, "structure_from_learned_potential": {"lattice_angstrom": [[11.424, 0.0, 0.0], [-5.712, 9.894, 0.0], [0.0, 0.0, 25.48]], "sites_fractional": [["W", 0.1792, 0.6472, 0.0679], ["Se", 0.8448, 0.3137, 0.0022], ["Se", 0.8443, 0.3136, 0.1327], ["W", 0.3447, 0.9809, 0.0667], ["Se", 0.013, 0.6468, 0.0035], ["Se", 0.0115, 0.6471, 0.1327], ["W", 0.1777, 0.1466, 0.0662], ["Se", 0.8452, 0.8146, 0.0021], ["Se", 0.844, 0.8139, 0.1323], ["W", 0.3447, 0.4796, 0.0664], ["Se", 0.0106, 0.1469, 0.0013], ["Se", 0.0119, 0.1471, 0.1322], ["W", 0.5119, 0.8144, 0.0667], ["Se", 0.1773, 0.4804, 0.0019], ["Se", 0.1784, 0.4785, 0.1319], ["W", 0.5098, 0.3128, 0.0663], ["Se", 0.1779, 0.9795, 0.0015], ["Se", 0.1785, 0.9814, 0.1322], ["W", 0.6776, 0.6479, 0.0668], ["Se", 0.3444, 0.3134, 0.0006], ["Se", 0.3437, 0.3126, 0.1311], ["W", 0.8445, 0.981, 0.067], ["Se", 0.5114, 0.6474, 0.0013], ["Se", 0.5103, 0.6467, 0.1318], ["W", 0.6781, 0.1471, 0.0671], ["Se", 0.3441, 0.8133, 0.0018], ["Se", 0.346, 0.8154, 0.132], ["W", 0.8443, 0.4795, 0.0673], ["Se", 0.5116, 0.1468, 0.0013], ["Se", 0.5108, 0.1476, 0.132], ["W", 0.0117, 0.8146, 0.0673], ["Se", 0.6778, 0.4803, 0.0018], ["Se", 0.676, 0.48, 0.1319], ["W", 0.0103, 0.3126, 0.0671], ["Se", 0.6786, 0.9812, 0.0015], ["Se", 0.6776, 0.9804, 0.1324], ["Hf", 0.8171, 0.2121, 0.4561], ["O", 0.6055, 0.4567, 0.7964], ["O", 0.3373, 0.8651, 0.5929], ["Hf", 0.7393, 0.494, 0.8619], ["Hf", 0.4818, 0.8037, 0.7558], ["O", 0.2925, 0.1803, 0.6244], ["O", 0.1431, 0.7253, 0.8836], ["O", 0.4546, 0.4435, 0.3258], ["O", 0.5898, 0.8606, 0.3978], ["O", 0.3137, 0.2597, 0.752], ["O", 0.4609, 0.7077, 0.2983], ["O", 0.1777, 0.6003, 0.7204], ["Hf", 0.2637, 0.7514, 0.6579], ["O", 0.9368, 0.3313, 0.3154], ["O", 0.2731, 0.3986, 0.6777], ["O", 0.813, 0.5339, 0.612], ["O", 0.5537, 0.5288, 0.693], ["O", 0.7424, 0.2907, 0.5865], ["P", 0.7246, 0.3853, 0.6252], ["O", 0.2504, 0.5059, 0.5231], ["O", 0.0624, 0.7108, 0.4184], ["Hf", 0.4699, 0.9277, 0.428], ["O", 0.6596, 0.2343, 0.7891], ["O", 0.5517, 0.6975, 0.7862], ["O", 0.6248, 0.7538, 0.4794], ["O", 0.2327, 0.4268, 0.3019], ["P", 0.3491, 0.406, 0.2819], ["O", 0.0415, 0.3487, 0.6372], ["O", 0.2046, 0.3911, 0.7871], ["O", 0.6362, 0.4418, 0.5242], ["Hf", 0.1788, 0.8672, 0.3714], ["Hf", 0.845, 0.3226, 0.8139], ["Hf", 0.4158, 0.3271, 0.6772], ["O", 0.7072, 0.7987, 0.6963], ["O", 0.2466, 0.6085, 0.6091], ["P", 0.2809, 0.8876, 0.7806], ["O", 0.2837, 0.2393, 0.2822], ["O", 0.3356, 0.7125, 0.4538], ["O", 0.4683, 0.9157, 0.5078], ["O", 0.6288, 0.1116, 0.4325], ["O", 0.9503, 0.2634, 0.524], ["O", 0.3424, 0.8429, 0.3597], ["O", 0.4991, 0.2327, 0.7199], ["O", 0.3197, 0.21, 0.3803], ["O", 0.7561, 0.3546, 0.68], ["Hf", 0.5581, 0.6728, 0.6371], ["O", 0.8712, 0.6411, 0.9073], ["P", 0.7261, 0.4724, 0.4743], ["O", 0.0176, 0.8234, 0.5779], ["O", 0.1392, 0.6976, 0.5135], ["P", 0.9677, 0.1171, 0.7828], ["O", 0.5416, 0.6253, 0.3984], ["Hf", 0.4417, 0.4253, 0.4051], ["O", 0.8488, 0.6496, 0.7161], ["O", 0.3295, 0.029, 0.8017], ["O", 0.5715, 0.3445, 0.6223], ["Hf", 0.2676, 0.1067, 0.4631], ["O", 0.1046, 0.1462, 0.8102], ["O", 0.2249, 0.652, 0.2356], ["O", 0.4347, 0.4716, 0.5993], ["O", 0.7442, 0.7567, 0.601], ["O", 0.6127, 0.9906, 0.7508], ["Hf", 0.0206, 0.7941, 0.496], ["Hf", 0.9831, 0.7674, 0.8531], ["O", 0.7834, 0.8226, 0.4005], ["O", 0.1204, 0.7935, 0.7841], ["O", 0.1729, 0.2519, 0.5582], ["O", 0.9014, 0.8898, 0.5042], ["Hf", 0.6358, 0.1489, 0.7073], ["O", 0.8805, 0.9702, 0.7693], ["Hf", 0.1425, 0.3278, 0.4849], ["O", 0.918, 0.1673, 0.4022], ["Hf", 0.9029, 0.7325, 0.6384], ["O", 0.1237, 0.7436, 0.3059], ["Hf", 0.2313, 0.4244, 0.5996], ["O", 0.5207, 0.753, 0.5727], ["Hf", 0.1393, 0.6007, 0.4424], ["O", 0.0685, 0.7102, 0.6669], ["O", 0.8049, 0.7007, 0.8196], ["O", 0.9057, 0.1794, 0.8177], ["O", 0.8979, 0.5363, 0.8095], ["O", 0.9508, 0.4014, 0.7456], ["O", 0.8052, 0.366, 0.8823], ["O", 0.4465, 0.1539, 0.533], ["O", 0.2544, 0.4028, 0.4157], ["O", 0.6308, 0.452, 0.428], ["O", 0.6916, 0.0366, 0.5684], ["O", 0.3251, 0.8875, 0.7235], ["Hf", 0.6775, 0.641, 0.7565], ["O", 0.1573, 0.5537, 0.3655], ["Hf", 0.9295, 0.0012, 0.4345], ["O", 0.3353, 0.2977, 0.844], ["Hf", 0.4791, 0.2511, 0.798], ["Hf", 0.8675, 0.2018, 0.5955], ["P", 0.6364, 0.7664, 0.419], ["O", 0.5562, 0.3057, 0.8773], ["O", 0.3282, 0.992, 0.4268], ["O", 0.8409, 0.6197, 0.4819], ["Hf", 0.7275, 0.8808, 0.5389], ["O", 0.0422, 0.9422, 0.8823], ["Hf", 0.2819, 0.6769, 0.3102], ["O", 0.7952, 0.0252, 0.4797], ["Hf", 0.4541, 0.3255, 0.5523], ["Hf", 0.1168, 0.4019, 0.7128], ["O", 0.1125, 0.1501, 0.4607], ["Hf", 0.511, 0.0414, 0.571], ["Hf", 0.3342, 0.7243, 0.5362], ["O", 0.3768, 0.3164, 0.4797], ["O", 0.0802, 0.9344, 0.4281], ["O", 0.3998, 0.4569, 0.2292], ["O", 0.1848, 0.0114, 0.321], ["Hf", 0.0766, 0.342, 0.3621], ["O", 0.3435, 0.8135, 0.8107], ["P", 0.2181, 0.1543, 0.3333], ["O", 0.7881, 0.1195, 0.6714], ["O", 0.7852, 0.3792, 0.4701], ["O", 0.1789, 0.0033, 0.5261], ["O", 0.0013, 0.938, 0.6639], ["Hf", 0.1055, 0.0453, 0.592], ["O", 0.5229, 0.0686, 0.6477], ["O", 0.0931, 0.1627, 0.3462], ["O", 0.0281, 0.394, 0.4406], ["P", 0.245, 0.2864, 0.7993], ["O", 0.4438, 0.7407, 0.681], ["O", 0.9223, 0.0529, 0.6023], ["O", 0.0099, 0.1847, 0.728], ["Hf", 0.9932, 0.6025, 0.7369], ["Hf", 0.8579, 0.9873, 0.6842], ["H", 0.9386, 0.4031, 0.2953], ["H", 0.2751, 0.62, 0.2157], ["H", 0.1105, 0.7635, 0.2705], ["H", 0.534, 0.7008, 0.3132], ["H", 0.0948, 0.0371, 0.8755], ["H", 0.2284, 0.7469, 0.8664], ["H", 0.1421, 0.698, 0.9197], ["H", 0.5837, 0.2525, 0.8978]]}, "structure_after_r2scan": {"lattice_angstrom": [[11.424, 0.0, 0.0], [-5.712, 9.894, 0.0], [0.0, 0.0, 25.48]], "sites_fractional": [["W", 0.2058, 0.6253, 0.0646], ["Se", 0.872, 0.2914, 0.9982], ["Se", 0.8717, 0.2926, 0.1297], ["W", 0.3716, 0.9582, 0.0641], ["Se", 0.0393, 0.6252, 0.9997], ["Se", 0.0369, 0.6248, 0.1293], ["W", 0.2055, 0.1257, 0.064], ["Se", 0.8717, 0.795, 0.9992], ["Se", 0.8713, 0.7922, 0.13], ["W", 0.3725, 0.4584, 0.064], ["Se", 0.0381, 0.1255, 0.9987], ["Se", 0.039, 0.1262, 0.1298], ["W", 0.5384, 0.7921, 0.0639], ["Se", 0.2054, 0.4588, 0.9986], ["Se", 0.206, 0.4578, 0.1294], ["W", 0.5365, 0.2912, 0.0638], ["Se", 0.2054, 0.9587, 0.9986], ["Se", 0.2052, 0.9588, 0.1297], ["W", 0.7051, 0.6265, 0.0638], ["Se", 0.3706, 0.2916, 0.998], ["Se", 0.3716, 0.2918, 0.1298], ["W", 0.8715, 0.9595, 0.0647], ["Se", 0.5385, 0.6255, 0.9981], ["Se", 0.5385, 0.6257, 0.1295], ["W", 0.7055, 0.1258, 0.064], ["Se", 0.3714, 0.7916, 0.9985], ["Se", 0.3724, 0.792, 0.1299], ["W", 0.8706, 0.4575, 0.0635], ["Se", 0.5382, 0.1248, 0.9984], ["Se", 0.5381, 0.1255, 0.1294], ["W", 0.0379, 0.7928, 0.0641], ["Se", 0.7028, 0.4582, 0.9986], ["Se", 0.7042, 0.4584, 0.129], ["W", 0.0381, 0.2923, 0.0641], ["Se", 0.7055, 0.9591, 0.9985], ["Se", 0.7041, 0.9588, 0.1298], ["Hf", 0.8077, 0.2184, 0.4575], ["O", 0.5993, 0.462, 0.7978], ["O", 0.3316, 0.8705, 0.5947], ["Hf", 0.7343, 0.4991, 0.8653], ["Hf", 0.482, 0.8122, 0.7564], ["O", 0.2883, 0.1899, 0.6237], ["O", 0.1348, 0.7141, 0.8802], ["O", 0.4511, 0.4526, 0.3275], ["O", 0.5836, 0.8691, 0.3977], ["O", 0.306, 0.2634, 0.7525], ["O", 0.4505, 0.7318, 0.2919], ["O", 0.1669, 0.6033, 0.7209], ["Hf", 0.2558, 0.7557, 0.6591], ["O", 0.9393, 0.3303, 0.3097], ["O", 0.2662, 0.4044, 0.6793], ["O", 0.8063, 0.546, 0.613], ["O", 0.5486, 0.5357, 0.6947], ["O", 0.7423, 0.3058, 0.5875], ["P", 0.7203, 0.3971, 0.6261], ["O", 0.2479, 0.5115, 0.525], ["O", 0.0547, 0.7196, 0.4187], ["Hf", 0.4588, 0.9297, 0.4291], ["O", 0.6543, 0.241, 0.7897], ["O", 0.5503, 0.7065, 0.7885], ["O", 0.6201, 0.7678, 0.4811], ["O", 0.2329, 0.4417, 0.3045], ["P", 0.3461, 0.4156, 0.2834], ["O", 0.0351, 0.354, 0.6389], ["O", 0.1962, 0.3934, 0.7882], ["O", 0.6298, 0.4513, 0.5258], ["Hf", 0.1739, 0.8742, 0.3715], ["Hf", 0.8385, 0.3261, 0.8159], ["Hf", 0.4108, 0.3354, 0.6785], ["O", 0.6957, 0.809, 0.6981], ["O", 0.2381, 0.6135, 0.6097], ["P", 0.2768, 0.8931, 0.7803], ["O", 0.2757, 0.2492, 0.2844], ["O", 0.3307, 0.7153, 0.4553], ["O", 0.4579, 0.9201, 0.5087], ["O", 0.6198, 0.1139, 0.4346], ["O", 0.9435, 0.2731, 0.525], ["O", 0.3258, 0.8346, 0.3638], ["O", 0.4946, 0.241, 0.7209], ["O", 0.3144, 0.2197, 0.3819], ["O", 0.7531, 0.3685, 0.6812], ["Hf", 0.5527, 0.6804, 0.6388], ["O", 0.8752, 0.6429, 0.9084], ["P", 0.7184, 0.4806, 0.4757], ["O", 0.0128, 0.8308, 0.5781], ["O", 0.1353, 0.7064, 0.5132], ["P", 0.9599, 0.1193, 0.7836], ["O", 0.5342, 0.6343, 0.4012], ["Hf", 0.4345, 0.4348, 0.4063], ["O", 0.8439, 0.6611, 0.7175], ["O", 0.327, 0.0344, 0.8017], ["O", 0.5669, 0.3537, 0.6233], ["Hf", 0.2612, 0.1156, 0.4632], ["O", 0.0972, 0.1488, 0.8104], ["O", 0.1704, 0.612, 0.2377], ["O", 0.4277, 0.4781, 0.6014], ["O", 0.7405, 0.7674, 0.6037], ["O", 0.6092, 0.0001, 0.7501], ["Hf", 0.0144, 0.8023, 0.4961], ["Hf", 0.9817, 0.7686, 0.8534], ["O", 0.7773, 0.8315, 0.4022], ["O", 0.1171, 0.7989, 0.7835], ["O", 0.1604, 0.2571, 0.5601], ["O", 0.8975, 0.8992, 0.505], ["Hf", 0.6311, 0.1596, 0.708], ["O", 0.8722, 0.9724, 0.7698], ["Hf", 0.1348, 0.3372, 0.4863], ["O", 0.9082, 0.1759, 0.4027], ["Hf", 0.9009, 0.7434, 0.6396], ["O", 0.1334, 0.7625, 0.3031], ["Hf", 0.2243, 0.4303, 0.6015], ["O", 0.5171, 0.7631, 0.575], ["Hf", 0.1349, 0.6104, 0.4408], ["O", 0.0611, 0.7155, 0.6677], ["O", 0.7991, 0.7033, 0.8224], ["O", 0.8978, 0.1815, 0.8185], ["O", 0.8912, 0.5402, 0.8101], ["O", 0.9415, 0.4021, 0.7465], ["O", 0.8002, 0.3706, 0.8835], ["O", 0.442, 0.1628, 0.5341], ["O", 0.2463, 0.4109, 0.4166], ["O", 0.6233, 0.4612, 0.4296], ["O", 0.6844, 0.0489, 0.5681], ["O", 0.3201, 0.8949, 0.7228], ["Hf", 0.6728, 0.6459, 0.7594], ["O", 0.1459, 0.5583, 0.3652], ["Hf", 0.925, 0.0119, 0.4347], ["O", 0.3286, 0.3027, 0.8445], ["Hf", 0.4733, 0.2568, 0.7997], ["Hf", 0.8615, 0.2124, 0.5963], ["P", 0.6304, 0.7763, 0.4206], ["O", 0.5494, 0.3086, 0.8781], ["O", 0.3223, 0.0003, 0.4267], ["O", 0.8351, 0.6271, 0.4827], ["Hf", 0.7246, 0.8929, 0.541], ["O", 0.0501, 0.944, 0.8812], ["Hf", 0.2634, 0.6719, 0.3062], ["O", 0.7933, 0.0358, 0.4813], ["Hf", 0.4472, 0.3326, 0.5536], ["Hf", 0.109, 0.4059, 0.7148], ["O", 0.1054, 0.1596, 0.4624], ["Hf", 0.5016, 0.0461, 0.5718], ["Hf", 0.3263, 0.7286, 0.5372], ["O", 0.3686, 0.3242, 0.4814], ["O", 0.0755, 0.9445, 0.4288], ["O", 0.3934, 0.4621, 0.2302], ["O", 0.1807, 0.0213, 0.3227], ["Hf", 0.0682, 0.3484, 0.3627], ["O", 0.3414, 0.8195, 0.8094], ["P", 0.2123, 0.1632, 0.335], ["O", 0.7823, 0.1289, 0.6715], ["O", 0.7752, 0.3854, 0.4713], ["O", 0.1736, 0.0137, 0.5267], ["O", 0.9954, 0.9496, 0.6637], ["Hf", 0.0987, 0.0547, 0.5917], ["O", 0.5198, 0.0804, 0.6479], ["O", 0.0868, 0.1699, 0.3491], ["O", 0.0217, 0.4038, 0.4417], ["P", 0.2368, 0.2885, 0.8001], ["O", 0.4339, 0.7431, 0.6826], ["O", 0.91, 0.0575, 0.6011], ["O", 0.001, 0.1875, 0.7286], ["Hf", 0.9823, 0.6032, 0.7373], ["Hf", 0.849, 0.9946, 0.6844], ["H", 0.9442, 0.3823, 0.2792], ["H", 0.1898, 0.5558, 0.2151], ["H", 0.0777, 0.7454, 0.2726], ["H", 0.5366, 0.7595, 0.3079], ["H", 0.0869, 0.034, 0.8942], ["H", 0.2247, 0.7427, 0.8661], ["H", 0.1242, 0.6782, 0.9158], ["H", 0.5674, 0.2519, 0.9009]]}, "definitions": "The barrier for holes is the channel's valence edge less the insulator's, and that for electrons is the insulator's conduction edge less the channel's. By our own rule, the glass's valence edge passes over one filled level for every 20 anions, which in oxides usually puts it 0.2 to 0.7 eV under the highest, and with nitrogen can put it further. Its conduction edge passes over up to as many empty levels that are spread over fewer than ten atoms.", "run_times": ["r²SCAN and HSE06 on the channel in our DFT code, 2 runs (3 to 12 atoms): 24 to 45 s each on 16 vCPUs (AMD EPYC, Intel Xeon).", "melt, quench and vibrations of the glass with PET-MAD, 6 runs (93 atoms): 1,009 to 1,897 s each on 4 vCPUs (AMD EPYC, Intel Xeon).", "r²SCAN relaxation of the glass in our DFT code, 6 runs (93 atoms): 113 to 845 s each on 16 vCPUs (AMD EPYC).", "levels of the glass in our DFT code, once with HSE06 and twice with dielectric-dependent PBE0, 6 runs (93 atoms): 370 to 1,429 s each on 16 vCPUs (AMD EPYC, Intel Xeon).", "melt and quench of the film with PET-MAD, 16 runs (136 atoms): 2,160 to 2,617 s each on 4 vCPUs (AMD EPYC).", "relaxation of the sheet on the film with PET-MAD and D3, 16 runs (172 atoms): 290 to 881 s each on 4 vCPUs (AMD EPYC, Intel Xeon).", "r²SCAN+rVV10 relaxation of the stack in our DFT code, 16 runs (172 atoms): 101 to 336 s each on 16 vCPUs (AMD EPYC, Intel Xeon)."]}